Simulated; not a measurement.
{"formula": "Zr9V4S", "space_group": "Cmcm", "property": "magnetic moments under pressure", "method": {"name": "r²SCAN, from cells of slightly less and more volume with the shape and atoms relaxed, at 0 K", "program": "dft", "known_error": "In our tests of r²SCAN on three strongly magnetic metals, the net moment's fall with pressure was within 12% of the measured one in two of them, but three times too small in YFe₂, and in 29 crystals whose d ln m/d ln V was 1 or more, another meta-GGA found no magnetic order in half, and typically differed by a factor of two in the rest."}, "notes": ["The remaining notes are on the crystal's structure and ground state.", "r²SCAN can give a metal moments that are too large, or that the real one lacks, and can choose the wrong order."], "caution": "The crystal's structure or ground state is in some doubt; see the notes after the results.", "structure": {"cell": {"a": 8.376, "b": 15.443, "c": 8.609}, "sites": [["Zr", "4c", 0, 0.4458, 0.25], ["Zr", "8f", 0, 0.194, 0.5391], ["Zr", "8g", 0.1947, 0.2681, 0.25], ["Zr", "16h", 0.1984, 0.4045, 0.5568], ["V", "4a", 0, 0, 0], ["V", "4c", 0, 0.1008, 0.25], ["V", "8g", 0.1631, 0.9488, 0.25], ["S", "4c", 0, 0.6842, 0.25]], "relaxed_in": "r²SCAN", "starting_structure": "a calculated one from the Materials Project"}, "values": {"log_moment_slope_with_log_volume": 8.8, "hydrostatic_bulk_modulus_GPa": 96.6}, "ground_state": {"method": "r²SCAN", "program": "dft", "energy_above_hull_meV_per_atom": 44, "magnetic_order": "antiferromagnetic", "kind_of_order_is_decided_in_this_method": false}, "notes_on_the_results": {"notes": ["With 2% less and more volume (steps of 0.02 in ln V), and the shape and atoms relaxed, in the same magnetic order, the pressure changes by +1.95 and −1.92 GPa, which is a bulk modulus of 96.6 GPa. Each 1% of volume changes a by 0.34%, b by 0.36% and c by 0.30%.", "The integral of the spin density's size, which is 0.48 μB per atom, changes by −21.12% when squeezed and by +14.07% when stretched, so d ln m/d ln V is 8.80.", "The remaining notes are on the crystal's structure and ground state.", "The crystal's relaxation began in space group P6_3/mmc with 28 atoms in the primitive cell, and didn't keep that symmetry.", "The magnetic order is undecided, since the lowest states are too close to rank with confidence."]}, "run_times": {"this_property": ["r²SCAN relaxation in a fixed cell, 10 runs (56 atoms, 90 k-points, spin-polarised): from 5.1 min (3 steps) to 8.6 min (5 steps) on 16 vCPUs (AMD EPYC), summing to 70 min."]}}